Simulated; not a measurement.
{"formula": "CsPb2NpCl8", "space_group": "P-1", "property": "effective masses", "method": {"name": "r²SCAN+rVV10 without spin–orbit coupling or phonons, as the bare bands' conductivity masses, averaged over each edge's carriers at 300 K", "program": "The DFT code and BoltzTraP2 26.3.1"}, "notes": ["A carrier's mass is the harmonic mean over directions.", "The distance to the next band is the least at one k-point, among the states within 0.1 eV of the edge.", "A density-of-states mass is that of one band with both spins which would hold as many carriers.", "The moments are held in their order, which a real crystal may have lost at 300 K. Another order, even of nearly the same energy, can halve or double a heavy mass.", "Values are capped at 50 mₑ. A heavier mass is only rough, and the interpolation's noise can make it far too light.", "In reality an actinide's 5f bands are much changed by spin–orbit coupling and by correlation, which are left out, so the figures for any edge that is made of them are only a rough guide.", "Coordinates of k are in the reciprocal axes of the conventional cell.", "The remaining notes are on the crystal's structure and ground state.", "A partly filled 5f shell has several states in r²SCAN, and a calculation can end in one that is up to 0.1 eV per atom above the lowest, with another gap and another ranking of the magnetic orders.", "The ground state's moments on neptunium are the spins alone, without the orbital moments that spin–orbit coupling brings. The real moments on neptunium, and their order, may be quite different, or they may vanish.", "r²SCAN puts the filled 5f levels of neptunium too high and the empty ones too low, so the real gap may be much wider than r²SCAN's, as it was by 1.5 to 2 eV in our tests of three dioxides.", "With spin–orbit coupling a gap in r²SCAN+rVV10 is usually too narrow, so it needn't be nearer the real one than the gap without.", "r²SCAN+rVV10 can choose the wrong magnetic order, or give one to a crystal that really has none."], "caution": "Some of these results are doubtful; see the notes after them.", "structure": {"cell": {"a": 6.627, "b": 6.388, "c": 9.288, "alpha": 83.07, "beta": 81.25, "gamma": 89.92}, "sites": [["Cs", "1a", 0, 0, 0], ["Pb", "2i", 0.5129, 0.5268, 0.2408], ["Np", "1b", 0, 0, 0.5], ["Cl", "2i", 0.2485, 0.8418, 0.693], ["Cl", "2i", 0.2848, 0.9067, 0.2725], ["Cl", "2i", 0.2406, 0.3602, 0.4926], ["Cl", "2i", 0.2386, 0.4525, 0.0646]], "relaxed_in": "r²SCAN+rVV10", "starting_structure": "a calculated one from the Alexandria database"}, "values": {"electron_mass_mₑ": 0.93, "electron_masses_by_direction_mₑ": {"at 5° from the normal to the ab plane": 0.56, "at 11° from [110]": 0.93, "at 9° from [1−10]": 2.9}, "electron_density_of_states_mass_mₑ": 0.75, "effective_density_of_conduction_states_at_300_K_per_cm3": 1.6e+19, "conduction_bottom_at": "zone-boundary point k = (0.5, 0, 0)", "distance_to_the_next_conduction_band_of_its_spin_eV": 0.15, "distance_to_the_conduction_bottom_of_the_other_spin_eV": 0.03, "hole_mass_mₑ": 15, "hole_masses_by_direction_mₑ": {"along [1−10]": 6.0, "at 3° from [110]": 34, "normal to the ab plane": "over 50"}, "hole_density_of_states_mass_mₑ": 11, "effective_density_of_valence_states_at_300_K_per_cm3": 9.1e+20, "valence_top_at": "near k = (0.23, −0.21, 0.29)", "distance_to_the_next_valence_band_of_its_spin_eV": 0.07, "distance_to_the_valence_top_of_the_other_spin_eV": 2.14}, "ground_state": {"method": "r²SCAN+rVV10", "program": "dft", "energy_above_hull_meV_per_atom": 107, "magnetic_order": "ferromagnetic", "kind_of_order_is_decided_in_this_method": false}, "notes_on_the_results": {"notes": ["Spin–orbit coupling, which is left out, takes much of r²SCAN+rVV10's gap, so the real masses may be far from these, and even several times lighter.", "Holes, whose edge lies at a point near k = (0.23, −0.21, 0.29): 6.05 mₑ along [1−10], 34.5 at 3° from [110] and 1400 normal to the ab plane, with a harmonic mean of 15.4. Their density-of-states mass, that of one band with both spins which would hold as many carriers as all their valleys do, is 10.9 mₑ. At the edge's own wavevector, the next band of its spin lies 0.17 eV lower. Among the states within 0.1 eV of the edge, that vertical distance falls to about 0.07 eV. The other spin's edge lies about 2.14 eV lower.", "The gap of these bands, 1.64 eV, is well under HSE06's, 2.86, so their edges may be other states than the real ones, or have other shapes.", "The remaining notes are on the crystal's structure and ground state.", "The crystal's relaxation moved far from the starting structure.", "The magnetic order is undecided, since the lowest states are too close to rank with confidence."], "on_the_method": {"known_error": "We have no test on magnets or on bands as narrow as its holes', whose masses depend strongly on the functional, and whose real carriers often hop as small polarons."}}, "run_times": {"this_property": ["r²SCAN+rVV10 single point with band energies, 6 runs (12 atoms, 120 k-points, spin-polarised): from 99 s (bands at 320 k-points) to 5.6 min (bands at 265 k-points) on 16 vCPUs, summing to 21 min.", "BoltzTraP2, band interpolation and Boltzmann transport (12 atoms, 9 bands, 607 irreducible k-points): 7 s on 4 vCPUs (AMD EPYC).", "Together these used 5.7 vCPU-hours."]}}